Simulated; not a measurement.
{"reaction": "ZnMe2(NH3) → ZnMe2 + NH3", "what": "Loss of NH3 from amminedimethylzinc as a neutral molecule, in the gas", "ligands": {"Me": "methyl", "NH3": "ammine"}, "about": "Each species is calculated as one uncharged molecule in vacuum, in its lowest form found, whatever its form in a real solid, liquid or vapour. Molecules are chosen to fill series, and some have never been made.", "series": ["Loss of L from ZnMe2L as a neutral molecule, in the gas", "Loss of NH3 from Zn(NH3)Z2 as a neutral molecule, in the gas"], "method": {"program": "The DFT code, in Gaussian basis sets, with all electrons and scalar relativity (X2C).", "structures": "Shapes, conformers and spins were searched with the learned potential OrbMol-v2. The lowest few of each spin were then relaxed in PBE0-D3(BJ), which also gave the harmonic vibrations. That used x2c-TZVPPall on C and H, and the energies' basis on other atoms.", "energies": "Single points on those structures, each with a search for lower electronic states, in x2c-TZVPPall (quadruple zeta from K on) with added diffuse functions, and with no counterpoise correction. Open shells are unrestricted, and so is a singlet where that lowers it. Each species has the spin that is lowest in ωB97M-V, which is the main method. ωB97M(2) is a double hybrid.", "CCSD(T)": "On restricted Hartree–Fock orbitals, in x2c-TZVPPall, plus MP2's change on going to x2c-QZVPPall with added diffuse functions. Hf to Hg instead have cc-pwCVTZ-PP and cc-pwCVQZ-PP, with core potentials. The valence is correlated, with any shells just under it, and the rest is frozen. It isn't extrapolated to a complete basis.", "thermal_terms": "An ideal gas at 1 bar, of rigid rotors with PBE0-D3(BJ)'s unscaled harmonic vibrations. The entropy of modes under about 100 cm⁻¹ is damped by Grimme's formula. Only one conformer counts, so entropies and free energies of floppy molecules are rough. All the methods share these terms, and the spin–orbit shift.", "charges_and_bond_orders": "Intrinsic charges and spin populations come from the DFT code's own form of intrinsic atomic orbitals, and bond orders are Wiberg–Mayer indices in similar orbitals.", "spin_orbit_coupling": "Only degenerate radicals' first-order lowering is counted, from their PBE0 orbitals, or for a free atom from the DFT code's built-in PBE atom."}, "check_against_measurements": "This reaction counts as unchecked, as the check had too few cases like it. On 25 measured binding enthalpies of neutral ligands (mostly CO on transition metals, and amines and ethers on group 13), ωB97M-V is off by a mean of 13 kJ/mol (12%), and misses the marks that were set beforehand.", "check_of_the_search": "Of 139 random reactions that were searched again, with 2.5 times the effort and other random starts, 0 of 263 species and 2 of 32 saddles came out over 4 kJ/mol lower. The largest fall in a barrier was 41 kJ/mol (13%). The reaction enthalpies moved by a mean of 0.1 kJ/mol (0.04%). That leaves out 1 whose repeat hadn't ended.", "products_less_reactants": {"enthalpy_at_298_K_kJ_per_mol": {"ωB97M-V": 25.7, "PBE0-D3(BJ)": 25.9, "r²SCAN-D4": 28.1, "ωB97M(2)": 25.8, "CCSD(T)": 27.4}, "agreement": "The 5 values agree on its sign. They span 2 kJ/mol, or 9% of ωB97M-V's.", "its_parts_kJ_per_mol": {"ωB97M-V electronic energy": 31.5, "spin–orbit shift": 0.0, "PBE0-D3(BJ) zero-point energy": -6.2, "heating to 298 K": 0.4}, "PBE0-D3(BJ)_entropy_at_298_K_J_per_mol_K": 95, "ωB97M-V_Gibbs_energy_at_1_bar_kJ_per_mol": {"298 K": -3, "500 K": -23, "700 K": -43}, "D3(BJ)_dispersion's_part_of_PBE0's_value_kJ_per_mol": 6.6}, "the_broken_bond_in_PBE0-D3(BJ)": {"ligand": "NH3", "distances_Å": {"Zn–N": 2.375}, "bond_order": 0.1, "relaxed_force_constant_N_per_m": 23, "ligand's_intrinsic_charge_e": 0.03, "ligand's_Bader_charge_e": 0.06, "electronic_energy_to_part_the_unrelaxed_fragments_kJ_per_mol": 42, "their_relaxation_afterwards_kJ_per_mol": {"the rest": -10, "the ligand": 0}}, "ceilings_on_the_rate": {"method": "A rough ceiling, as no path was searched: the equilibrium constant, times the rate at which the two products would rejoin if every collision of hard spheres 5 Å across did so, and at most kT/h. A barrier to rejoining, a change of spin or the need to line up makes the real rate lower, perhaps by powers of ten. It's the forward rate alone, in the high-pressure limit, so a small molecule at a reactor's pressure can be far slower, and a surface far faster. The rates aren't checked against measurements, and an error of 10 kJ/mol changes one 8-fold at 300 °C. The methods share their entropies, whose error can be tenfold too, and isn't in the spread.", "200 °C": {"log10_of_the_rate_per_s": {"ωB97M-V": 12.3, "PBE0-D3(BJ)": 12.3, "r²SCAN-D4": 12.0, "ωB97M(2)": 12.3, "CCSD(T)": 12.1}, "spread_across_methods_in_powers_of_ten": 0.3, "in_ωB97M-V": {"set_by": "the products' parting", "ΔH_kJ_per_mol": 23, "log10_of_the_prefactor_of_exp(−ΔH/RT)_per_s": 14.9}}, "300 °C": {"log10_of_the_rate_per_s": {"ωB97M-V": 12.8, "PBE0-D3(BJ)": 12.7, "r²SCAN-D4": 12.5, "ωB97M(2)": 12.8, "CCSD(T)": 12.6}, "spread_across_methods_in_powers_of_ten": 0.2, "in_ωB97M-V": {"set_by": "the products' parting", "ΔH_kJ_per_mol": 22, "log10_of_the_prefactor_of_exp(−ΔH/RT)_per_s": 14.7}}, "400 °C": {"log10_of_the_rate_per_s": {"ωB97M-V": 13.1, "PBE0-D3(BJ)": 13.1, "r²SCAN-D4": 12.9, "ωB97M(2)": 13.1, "CCSD(T)": 13.0}, "spread_across_methods_in_powers_of_ten": 0.2, "in_ωB97M-V": {"set_by": "the products' parting", "ΔH_kJ_per_mol": 20, "log10_of_the_prefactor_of_exp(−ΔH/RT)_per_s": 14.7}}}, "species": [{"species": "ZnMe2(NH3)", "name": "amminedimethylzinc", "formula": "C2H9NZn", "spin": "singlet", "starts_relaxed": {"by the learned potential": 32, "by DFT, until clearly higher": 2}, "in_PBE0-D3(BJ)": {"bonds_to_the_centre": [{"ligand": "Me", "count": 2, "distances_Å": {"Zn–C": 1.951}, "bond_order": 0.53, "relaxed_force_constant_N_per_m": 206, "ligand's_intrinsic_charge_e": -0.63}, {"ligand": "NH3", "count": 1, "distances_Å": {"Zn–N": 2.375}, "bond_order": 0.1, "relaxed_force_constant_N_per_m": 23, "ligand's_intrinsic_charge_e": 0.03}], "angles_degrees": {"C–Zn–C": [163], "C–Zn–N": [98]}, "centre's_charge_e": {"intrinsic": 1.22, "Bader": 0.86}, "dipole_moment_D": 3.78, "highest_filled_level_eV": -6.46, "orbital_gap_eV": 5.79, "zero_point_energy_kJ_per_mol": 281.5, "entropy_at_298_K_J_per_mol_K": 401, "strongest_harmonic_infrared_bands_[cm⁻¹,km/mol]": [[591, 59], [703, 75], [1109, 171], [3023, 62], [3093, 54]], "atoms_Å": "Zn 0.000 0.000 0.000; C 1.612 -0.382 -1.030; H 1.445 -0.202 -2.098; H 1.950 -1.415 -0.925; H 2.439 0.265 -0.722; C -1.563 -0.166 1.154; H -1.679 -1.170 1.569; H -1.507 0.530 1.997; H -2.483 0.066 0.608; N -0.204 2.308 -0.525; H -1.168 2.566 -0.696; H 0.338 2.555 -1.343; H 0.126 2.878 0.244"}}, {"species": "ZnMe2", "name": "dimethylzinc", "formula": "C2H6Zn", "spin": "singlet", "starts_relaxed": {"by the learned potential": 16, "by DFT, until clearly higher": 1}, "in_PBE0-D3(BJ)": {"bonds_to_the_centre": [{"ligand": "Me", "count": 2, "distances_Å": {"Zn–C": 1.926}, "bond_order": 0.55, "relaxed_force_constant_N_per_m": 230, "ligand's_intrinsic_charge_e": -0.59}], "angles_degrees": {"C–Zn–C": [180]}, "centre's_charge_e": {"intrinsic": 1.17, "Bader": 0.82}, "dipole_moment_D": 0.0, "highest_filled_level_eV": -7.19, "orbital_gap_eV": 6.86, "zero_point_energy_kJ_per_mol": 184.7, "entropy_at_298_K_J_per_mol_K": 304, "strongest_harmonic_infrared_bands_[cm⁻¹,km/mol]": [[620, 48], [718, 102], [1207, 9], [3038, 32], [3121, 50]], "atoms_Å": "Zn 0.000 0.000 0.000; C 0.203 0.789 -1.746; H 0.843 1.673 -1.708; H 0.653 0.083 -2.448; H -0.763 1.095 -2.156; C -0.202 -0.788 1.746; H -1.200 -0.601 2.151; H -0.056 -1.871 1.712; H 0.525 -0.378 2.451"}}, {"species": "NH3", "name": "ammonia", "formula": "H3N", "smiles": "N", "spin": "singlet"}], "run_times": ["search over shapes, conformers and spins, with the learned potential OrbMol-v2, 3 runs (4 to 13 atoms): 11 to 35 s each on 4 vCPUs (AMD EPYC, Intel Xeon).", "PBE0-D3(BJ) relaxations and vibrations, in the DFT code, 3 runs (4 to 13 atoms): 7 to 115 s each on 4 vCPUs (AMD EPYC).", "single points in four functionals, with PBE0's charges and bond orders, in the DFT code, 3 runs (4 to 13 atoms): 15 to 76 s each on 4 vCPUs (AMD EPYC).", "CCSD(T) in a triple-zeta basis, and MP2 in a quadruple-zeta one, in the DFT code (13 atoms): 53 s on 16 vCPUs (AMD EPYC).", "CCSD(T) in a triple-zeta basis, and MP2 in a quadruple-zeta one, in the DFT code (9 atoms): 18 s on 8 vCPUs (AMD EPYC).", "CCSD(T) in a triple-zeta basis, and MP2 in a quadruple-zeta one, in the DFT code (4 atoms): 3 s on 4 vCPUs (AMD EPYC).", "PBE0-D3(BJ) single points of the two unrelaxed fragments, in the DFT code (9 atoms): 6 s on 4 vCPUs (AMD EPYC)."]}